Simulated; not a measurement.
{"formula": "Pd3Ga2", "space_group": "I4/mmm", "property": "plasma frequency and Fermi velocity", "method": {"name": "r²SCAN", "program": "The DFT code and BoltzTraP2 26.3.1", "known_error": "In our tests on 28 metals, its plasma frequencies missed the measured ones by 13% in the median and were mostly too high, most of all in the magnets Fe and FeSn, at 1.7 and 2.6 times the measured."}, "notes": ["BoltzTraP2 interpolated the bands from 641 irreducible k-points. The sums over the Fermi surface are at 300 K, without spin–orbit coupling. The plasma frequency is Drude's, unscreened. All electrons are taken to have one mean free path λ, which isn't calculated. Correlations that make electrons heavier are left out."], "structure": {"cell": {"a": 3.084, "c": 15.299}, "sites": [["Pd", "2a", 0, 0, 0], ["Pd", "4e", 0, 0, 0.1889], ["Ga", "4e", 0, 0, 0.3964]], "relaxed_in": "r²SCAN", "starting_structure": "a calculated one from the Alexandria database"}, "values": {"plasma_frequency_eV": 7.09, "rms_fermi_velocity_1e5_m_per_s": 9.54, "resistivity_times_mean_free_path_1e-16_ohm_m2": 9.44, "lowest_plasma_frequency_eV": 5.68, "highest_plasma_frequency_eV": 7.7, "resistivity_times_mean_free_path_along_best_axis_1e-16_ohm_m2": 7.88, "resistivity_times_mean_free_path_along_worst_axis_1e-16_ohm_m2": 15.6}, "ground_state": {"method": "r²SCAN", "program": "dft", "energy_above_hull_meV_per_atom": 65, "magnetic_order": "none"}, "notes_on_the_results": {"notes": ["The plasma frequency is 7.70 eV in the ab plane and 5.68 along c, with a root mean square of 7.09. On their own k-mesh, these sums have 0.31 states per eV and atom at the Fermi level.", "The resistivity times λ is 7.88 × 10⁻¹⁶ Ω m² in the ab plane and 15.6 along c, with a harmonic mean of 9.44."]}, "run_times": {"this_property": ["r²SCAN single point with band energies, 4 runs (5 atoms, 675 k-points): from 9 s (bands at 108 k-points) to 20 s (bands at 320 k-points) on 4 vCPUs (AMD EPYC), summing to 59 s.", "r²SCAN single point with band energies (5 atoms, 675 k-points, bands at 641 k-points): 7 s on 16 vCPUs (AMD EPYC).", "BoltzTraP2, band interpolation and Boltzmann transport, 3 runs (5 atoms, 4 bands): from 10 s (244 irreducible k-points) to 12 s (108 irreducible k-points) on 4 vCPUs (AMD EPYC), summing to 33 s.", "Together these used 8.0 vCPU-minutes."]}}